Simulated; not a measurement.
{"formula": "Ag2Zn7", "space_group": "Cmcm", "property": "Bader charges", "method": {"name": "r²SCAN, with Bader's analysis of the density", "program": "our DFT code", "known_error": "In our tests on over 100 crystals, our DFT code's and VASP's mean charges of an element differed by 0.01 e in the median, and by about 0.3 e at most, in perchlorates, where our DFT code's match a calculation with all the electrons."}, "notes": ["Sites are numbered by element in the order of the structure's list, and are given only where an element's atoms differ by 0.05 e or more.", "A Bader charge is not an oxidation state: in a salt it's usually smaller, and in an alloy it also counts how the atoms share the space.", "Our own script averages the atoms' charges, and gives any maximum of the density on a bond between two like atoms of a non-metal or metalloid to those atoms.", "Electrons between the atoms, as in an electride, count as an atom's unless the density has a maximum there."], "caution": "The crystal's structure or ground state is in some doubt; see the notes after the results.", "structure": {"cell": {"a": 8.423, "b": 4.831, "c": 13.016}, "sites": [["Ag", "8f", 0, 0.1768, 0.0884], ["Zn", "4c", 0, 0.8162, 0.25], ["Zn", "8g", 0.1781, 0.3479, 0.25], ["Zn", "16h", 0.1688, 0.3305, 0.5833]], "relaxed_in": "r²SCAN", "starting_structure": "a calculated one from the Open Quantum Materials Database"}, "values": {"mean_charges_e": {"Ag": -0.34, "Zn": 0.1}, "charges_of_unlike_sites_e": {"Zn1": 0.07, "Zn2": 0.06, "Zn3": 0.12}, "mean_basin_volumes_Å3": {"Ag": 17.8, "Zn": 13.8}}, "ground_state": {"method": "r²SCAN", "program": "our DFT code", "energy_above_hull_meV_per_atom": 0, "magnetic_order": "none"}, "notes_on_the_results": {"notes": ["The remaining notes are on the crystal's structure and ground state.", "The crystal's relaxation moved far from the starting structure."]}, "run_times": {"this_property": ["Our DFT code, r²SCAN single point with Bader charges (18 atoms, 320 k-points): 20 s on 16 vCPUs (AMD EPYC)."]}}